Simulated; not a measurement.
{"formula": "Cr3O4", "space_group": "I4_1/amd", "property": "lattice thermal conductivity", "of": {"temperature_K": 600}, "method": {"name": "the phonons' Boltzmann equation with three-phonon, four-phonon and isotope scattering but none by spins, and wave-like tunnelling between branches, on forces from r²SCAN+U", "program": "The DFT code, phono3py 4.13 and FourPhonon 1.3, with our own scripts for the force constants", "known_error": "In our test of r²SCAN near 300 K on 44 crystals that are bonded in three dimensions, it lay typically 13% above single crystals' measured values and 50% above polycrystals', and one in ten was off by a factor of 2. None of those was a metal or a magnet, or held hydrogen."}, "notes": ["The conductivity is a mean over directions, for the perfect lattice as it is at 0 K, whether or not that survives to this temperature.", "The force constants were fitted to the forces in 72 randomly displaced supercells, with Born charges found by perturbation theory with PBEsol+U, on the crystal as relaxed in that, with a U of 2.8 eV on Cr.", "The strongest bonds set the cubic forces' share, which says little of a loosely held atom.", "The carriers' medians are weighted by the heat that each mode carries, and that of the free path needn't be the product of the other two. These medians follow whichever modes still carry the heat, so more scattering can raise them.", "Branches are counted from the lowest at each wavevector.", "The phonons' mesh has 490 wavevectors, and a listed mode's share of the heat is that of all its equivalent wavevectors together. The modes nearest Γ also stand for the longer waves that the mesh misses, so their shares, and those of the lowest frequencies, depend on the mesh.", "Tunnelling between branches is in the conductivity, and is left out of the shares of the heat and of the medians.", "An element's sites are numbered in the order in which the structure lists them.", "The heat capacity and the diffusivity too are the vibrations' alone.", "Wavevectors q are in the reciprocal axes of the conventional cell.", "The remaining notes are on the crystal's structure and ground state.", "In our tests on oxides, the gap in r²SCAN with a U missed measured ones by 0.5 eV on average, and was about as often too wide as too narrow.", "r²SCAN+U can choose the wrong magnetic order, or give one to a crystal that really has none."], "caution": "The crystal's structure or ground state is in some doubt; see the notes after the results.", "values": {"conductivity_W_per_m_K": 7.9, "conductivity_by_axis_W_per_m_K": {"a": 8.2, "b": 8.2, "c": 7.2}, "isotopically_pure_conductivity_W_per_m_K": 7.9, "conductivity_in_100_nm_grains_W_per_m_K": 4.9, "conductivity_by_axis_within_one_100_nm_grain_W_per_m_K": {"a": 5.6, "b": 5.6, "c": 3.6}, "frequency_below_which_heat_is_carried_in_100_nm_grains_cm-1": {"50%": 125, "90%": 277}, "percent_of_heat_by_the_lowest_three_branches_in_100_nm_grains": 52, "lattice_thermal_diffusivity_mm2_per_s": 2.2, "isochoric_heat_capacity_MJ_per_m3_K": 3.67, "heat_carriers": {"median_free_path_nm": 47, "median_speed_km_per_s": 3.8, "median_lifetime_ps": 7.3, "percent_of_heat_capacity_that_carries_half_the_heat": 0.35}, "frequency_below_which_heat_is_carried_cm-1": {"50%": 66, "90%": 240}, "percent_of_heat_by_frequency_cm-1": {"0 to 50": 42, "50 to 100": 20, "100 to 150": 14, "150 to 200": 9, "200 to 250": 7, "250 to 300": 3, "300 to 350": 2, "over 350": 3}, "percent_of_heat_by_branch": {"1": 19, "2": 34, "3": 17, "4": 4, "5": 8, "6": 2, "7 to 42": 16}, "modes_that_carry_the_most_heat": [{"branch": 2, "at": "q = (1/7, 0, 0)", "equivalent_wavevectors": 4, "frequency_cm-1": 30, "speed_km_per_s": 4.0, "lifetime_ps": 110, "percent_of_heat": 9.3}, {"branch": 2, "at": "q = (1/7, 0, 1/5)", "equivalent_wavevectors": 8, "frequency_cm-1": 45, "speed_km_per_s": 3.8, "lifetime_ps": 44, "percent_of_heat": 6.5}, {"branch": 1, "at": "q = (1/7, 0, 0)", "equivalent_wavevectors": 4, "frequency_cm-1": 29, "speed_km_per_s": 3.8, "lifetime_ps": 80, "percent_of_heat": 6.5}, {"branch": 2, "at": "q = (0, 0, 1/5)", "equivalent_wavevectors": 2, "frequency_cm-1": 34, "speed_km_per_s": 3.8, "lifetime_ps": 120, "percent_of_heat": 5.6}, {"branch": 1, "at": "q = (0, 0, 1/5)", "equivalent_wavevectors": 2, "frequency_cm-1": 34, "speed_km_per_s": 3.8, "lifetime_ps": 120, "percent_of_heat": 5.6}, {"branch": 2, "at": "q = (1/7, 1/7, 0)", "equivalent_wavevectors": 4, "frequency_cm-1": 41, "speed_km_per_s": 3.8, "lifetime_ps": 45, "percent_of_heat": 3.0}, {"branch": 3, "at": "q = (0, 0, 1/5)", "equivalent_wavevectors": 2, "frequency_cm-1": 50, "speed_km_per_s": 5.4, "lifetime_ps": 26, "percent_of_heat": 2.5}, {"branch": 3, "at": "q = (1/7, 0, 1/5)", "equivalent_wavevectors": 8, "frequency_cm-1": 81, "speed_km_per_s": 6.3, "lifetime_ps": 5.7, "percent_of_heat": 2.3}], "heat_capacity_weighted_anharmonic_linewidth_percent_of_frequency": 3.2, "cubic_forces_at_classical_thermal_displacements_percent_of_harmonic": 22, "four_phonon_percent_of_heat_carrying_phonons_scattering": 10, "tunnelling_percent_of_conductivity": 8}, "structure": {"origin_choice": 2, "cell": {"a": 6.201, "c": 7.571}, "sites": [["Cr", "4a", 0, 0.75, 0.125], ["Cr", "8d", 0, 0, 0.5], ["O", "16h", 0, 0.0443, 0.2391]], "relaxed_in": "r²SCAN+U (U = 1 eV on Cr)", "starting_structure": "a calculated one from the Open Quantum Materials Database"}, "ground_state": {"method": "r²SCAN+U", "program": "dft", "energy_above_hull_meV_per_atom": 81, "magnetic_order": "antiferromagnetic", "kind_of_order_is_decided_in_this_method": false}, "notes_on_the_results": {"notes": ["The forces are those of the antiferromagnetic state that was calculated, at 0 K. Its spins or orbitals then have less symmetry than the crystal, so the fit averages the force constants over their domains, and misses the harmonic forces by 3.3%. Heat that the spins carry is left out, and so is their scattering of phonons. That scattering would lower the lattice's part, above all where the spins are disordered. In our test at 300 K, MnF₂, MnO and MnTe, and NiO and Fe₂O₃ with a U, came out at 0.7 to 1.4 times their measured conductivities, but Cr₂O₃ at 3.4 times.", "The conductivity would be 10% higher without four-phonon scattering, and unchanged in the relaxation-time approximation.", "Our own correction for the longest sound waves, which phono3py's mesh samples poorly, gives 18% of the conductivity.", "The grains' walls are taken to scatter every phonon. The conductivity in grains includes 0.65 W/(m K) of tunnelling, which was calculated again with the walls' scattering added to the modes' widths. The values by axis within one grain include tunnelling.", "Tunnelling isn't calculated again for the mean values without four-phonon scattering and with one isotope of each element, but is held at 0.65 W/(m K).", "By the fitted force constants, the lowest optical mode at Γ is 99 cm⁻¹, moving the atoms mostly along c, with 85% of its kinetic energy on Cr (69% on Cr1 and 16% on Cr2) and 15% on O; and the lowest mode of the waves that double the cell, at q = (1/2, 0, 1/2), is 71 cm⁻¹, moving the atoms mostly along c, with 87% of its kinetic energy on Cr (64% on Cr1 and 22% on Cr2) and 13% on O. A mode can be low because its atoms are heavy, so these shares needn't show which atom is held most loosely.", "A separate calculation of its harmonic spectrum, by frozen waves, found no imaginary mode at its own wavevectors.", "The remaining notes are on the crystal's structure and ground state.", "The lowest calculated mixture of competing phases rests on the fitted energy of Cr, with which that metal's compounds are usually off by 0.1 eV for each of its atoms, and seldom by over 0.3. Alloys and other metal-rich compounds of Cr are left out in r²SCAN+U, and one of them might lower the mixture.", "The magnetic order is undecided, since the states that were compared may fill their orbitals differently.", "In its magnetic order, a distortion shifts atoms by up to 0.03 Å, which is averaged out in the structure that is given."]}, "run_times": {"this_property": ["Drawing of randomly displaced supercells: 1 s on 4 vCPUs (AMD EPYC).", "r²SCAN+U single point, 76 runs (spin-polarised): from 23 s (56 atoms, 2×2×2 k-mesh) to 3.0 min (70 atoms, 12 k-points) on 16 vCPUs, summing to 84 min.", "PBEsol+U single point, 5 runs (14 atoms, spin-polarised): from 11 s (45 k-points, light settings) to 48 s (7×7×7 k-mesh) on 4 vCPUs (Intel Xeon), summing to 1.7 min.", "PBEsol+U search for the lowest filling of the orbitals, 2 runs (14 atoms, 16 k-points, spin-polarised, light settings): 9 to 19 s each on 4 vCPUs (Intel Xeon).", "PBEsol+U relaxation (14 atoms, 75 k-points, spin-polarised, 6 steps): 48 s on 4 vCPUs (Intel Xeon).", "PBEsol+U single point with band energies, 2 runs (14 atoms, 7×7×7 k-mesh, spin-polarised): 24 s (bands at 65 k-points) and 30 s (bands at 96 k-points) on 16 vCPUs (Intel Xeon).", "PBEsol+U DFPT permittivity and Born charges with their ground state (14 atoms, 5×5×5 k-mesh, further k-points of its own for the field's response, spin-polarised): 93 s on 16 vCPUs (Intel Xeon).", "phono3py and FourPhonon, phonon Boltzmann transport with three-phonon scattering and randomly sampled four-phonon processes, after a fit of force constants to given forces (14 atoms, 490 three-phonon q-points): 2.6 min on 16 vCPUs (AMD EPYC).", "Together these used 24 vCPU-hours."]}}